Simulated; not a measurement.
{"title": "First ligand exchange, on hydroxylated rutile SnO₂(110), with 4.7 terminal OH and 4.7 bridging OH per nm²: Sn(iPr)(NMe₂)₃ binds at O–H and loses iPr as C₃H₈", "sort": "first ligand exchange", "process": "Steps of this sort occur in a precursor's half-cycle of atomic layer deposition. These molecules and this surface are one of many combinations that were calculated for comparison, and need not be a working process.", "equation": "O–H* + Sn(iPr)(NMe₂)₃ → O–Sn(NMe₂)₃* + C₃H₈", "notation": "A star marks what is bound to the surface. iPr is isopropyl and NMe₂ is dimethylamido.", "surface": "hydroxylated rutile SnO₂(110), with 4.7 terminal OH and 4.7 bridging OH per nm²", "molecules": ["Sn(iPr)(NMe₂)₃, tris(dimethylamido)(isopropyl)tin", "C₃H₈, propane"], "series": [{"series": "on several surfaces: Sn(iPr)(NMe₂)₃ binds at X–H and loses iPr as C₃H₈", "what_changes": "the surface", "here": "hydroxylated rutile SnO₂(110), with 4.7 terminal OH and 4.7 bridging OH per nm²"}, {"series": "on hydroxylated rutile SnO₂(110), with 4.7 terminal OH and 4.7 bridging OH per nm²: Sn(NMe₂)₃L binds at O–H and loses L as HL", "what_changes": "the ligand L", "here": "iPr"}, {"series": "on hydroxylated rutile SnO₂(110), with 4.7 terminal OH and 4.7 bridging OH per nm²: Sn(iPr)(NMe₂)₃ binds at O–H and loses L as HL", "what_changes": "which ligand L reacts", "here": "iPr"}], "method": {"slab": "The slab was cut from the bulk crystal, with 4 trilayers, of which the lowest 2 are held. Water was split on it, at places that were sought with the learned potential PET-MAD and ranked in r²SCAN+rVV10. Its back has the same ending, which is held too. The cell has r²SCAN+rVV10's own lattice constants. Binding on this face changes with the number of layers. On the bare slab, split water is bound about 0.1 eV (6%) more weakly than with five or six. For this record DFT relaxed all but the 90 held atoms of the slab's 180 (Sn₄₈H₂₄O₁₀₈), in a periodic cell of 11.71 by 11.71 Å at 70° (1.29 nm²) that is 35 Å high.", "dft": "Plane-wave PAW DFT in our DFT code, with a cutoff of 540 eV (around which the plane waves fade out), the Γ point alone, Gaussian smearing of 0.01 eV and a dipole correction. Each gas is one molecule in a box, at the same cutoff. Structures were converged on r²SCAN+rVV10's own forces, to 0.03 eV/Å unless a doubt says otherwise, by our optimiser, in which a learned potential only chooses the next point. Each energy is then a single point with a search for lower electronic states, magnetic ones included. The values in HSE06-D3(BJ), rev-vdW-DF2 and RPBE are such single points on r²SCAN+rVV10's structures, and not those methods' own minima or saddles. RPBE has no dispersion term, so can put a state that dispersion binds, as it does a large adsorbed molecule, far too high.", "search": "Paths were searched with the potential PET-MAD (PET-MAD-S 1.6, learned from r²SCAN without spin), with D3(BJ) added. From 14 choices of reacting atoms it relaxed 336 poses with the bonds half made, tried to climb from 50 of them to saddles, and drove the bonds from 30 other starts, and found 38 paths, repeats included. The choices were of these sorts: at an OH bonded to one Sn, with that group's own hydrogen; at an OH bonded to two Sn, with that group's own hydrogen; at an OH bonded to two Sn, with the proton of a neighbour, an OH bonded to one Sn; at an OH bonded to one Sn, with the proton of a neighbour, an OH bonded to one Sn; at an OH bonded to one Sn, with the proton of a neighbour, an OH bonded to two Sn; at an OH bonded to two Sn, with the proton of a neighbour, an OH bonded to two Sn; at an OH bonded to two Sn, with that group's own hydrogen, from a start that also touches an OH bonded to one Sn; at an OH bonded to one Sn, with that group's own hydrogen, from a start that also touches an OH bonded to two Sn; and 3 more. A second learned potential made 187 further searches for saddles and relaxed 200 poses of the adsorbed gas. 5 of the lowest paths were then tried in DFT. Each saddle has a negative curvature in DFT, and was followed down on both sides. A lower path, or another reaction altogether, may exist. Any barrier between the gas and the path's start wasn't searched for in DFT.", "warnings": "The optimiser's points go through the program's interface for dynamics, which can warn of a trajectory's energy whenever the search jumps to an unrelated structure. A real change of electronic state at a given structure shows against its single point, and is then listed as a doubt."}, "known_errors": ["This sort of step missed our check against measurements. Against 4 measured apparent activation energies, of silanes with silica's OH and of water with Al–CH₃, with zero-point terms added, r²SCAN+rVV10 was off by 0.27 eV on average (31% of their mean size), and too low in 2. On the same structures the error was 0.26 eV (30%) in HSE06-D3(BJ), 0.28 eV (33%) in rev-vdW-DF2, 0.48 eV (56%) in RPBE. Of 5 differences over 0.3 eV between those cases, r²SCAN+rVV10 had the right sign in 3, and was off by 0.45 eV (55%) on average. One reference was measured in supercritical CO₂, and one is our slope through two measured rates. No barrier of a metal precursor, or on a nitride, was checked. As a rough test of energies, one molecule's ligand exchanges in r²SCAN+rVV10 released this share of a whole cycle's measured heat, which includes the film's condensation: 72% for Al₂O₃.", "In 97 random steps of this kind, searched with one potential, a second search with twice the tries found a path more than 0.1 eV lower, or one with no barrier, in 16, where barriers averaged 0.9 eV. Three slower ones hadn't ended, and neither search can find a mechanism that wasn't among its routes.", "On our structures, mostly of non-metals, VASP's single points repeated 133 of r²SCAN+rVV10's barriers to 0.008 eV on average (1% of their mean size), and 159 reaction energies to 0.012 eV (1%). A finer k-mesh moved such values by under 0.01 eV on average (under 1%), and by 0.17 eV at most.", "Energies are electronic ones, extrapolated to no smearing, with no zero-point, thermal or entropy terms and no spin–orbit coupling. They hold for this slab and coverage, and the slab's size wasn't varied for this case."], "doubts": ["Some of these results are doubtful; see the notes after them."], "reacting_bonds": {"site_and_mechanism": "at an OH bonded to one Sn, with the proton of a neighbour, an OH bonded to two Sn", "bonds_to_form": ["H167–C183", "Sn181–O174"], "bonds_to_break": ["O161–H167", "Sn181–C183"]}, "outcome": "Two saddles were found on the path.", "values": [{"quantity": "barrier", "definition": "The energy of saddle 1 less that of the path's start. It's the path's largest rise from a minimum to a later saddle.", "eV": null}, {"quantity": "saddle's energy from the gas", "definition": "The energy of saddle 1 less that of the reactants apart. It's negative where the saddle lies below the gas's level.", "eV": null}, {"quantity": "reverse barrier", "definition": "The energy of saddle 1 less that of the path's end. It's the largest such rise on the way back from the path's end.", "eV": null}, {"quantity": "largest rise", "definition": "Each method's own largest rise from one state to a later one, between the reactants and the products, among the states that it calculated. In r²SCAN+rVV10 it's from the path's start to saddle 1.", "eV": null}, {"quantity": "adsorption energy", "definition": "The energy of the path's start less that of the reactants apart. It's negative where the gas binds, before it reacts. Only places near the reacting sites were searched.", "eV": {"HSE06-D3(BJ)": -1.15, "rev-vdW-DF2": -1.05, "RPBE": 0.55}}, {"quantity": "reaction energy", "definition": "The energy of the products apart less that of the reactants apart. It's negative where the step releases energy. The surface after was relaxed from this path's end, and may not be in its lowest form.", "eV": {"r²SCAN+rVV10": -1.03, "rev-vdW-DF2": -0.89, "RPBE": -0.08}}, {"quantity": "reaction energy to the lowest product found", "definition": "The same equation's energy, to the lowest product of a separate search over sites and conformers, which a learned potential proposed and DFT relaxed. No path to that product was calculated. This case's series take this value. Its route or site, before it relaxed: at an OH bonded to two Sn, with the proton of a neighbour, an OH bonded to one Sn. In it O161 is bonded to Sn150, Sn181 and Sn147; H167 is bonded to O174; O174 is bonded to H167, Sn144 and Sn181; Sn181 is bonded to N211, O161, N193, N202 and O174. It's the lower of the two in r²SCAN+rVV10, but in RPBE the product of the plain reaction energy lies lower.", "eV": {"HSE06-D3(BJ)": -1.45, "rev-vdW-DF2": -1.22, "RPBE": 0.27}}, {"quantity": "reaction energy before anything leaves", "definition": "The energy of the path's end less that of the reactants apart.", "eV": {"r²SCAN+rVV10": -1.47, "HSE06-D3(BJ)": -1.52, "rev-vdW-DF2": -1.24, "RPBE": 0.34}, "agreement": "The slab's 3 methods with dispersion agree on the sign, and span 0.28 eV, or 19% of r²SCAN+rVV10's value. RPBE, without dispersion, has the opposite sign to r²SCAN+rVV10."}, {"quantity": "desorption energy of what leaves", "definition": "The energy of the products apart less that of the path's end. It includes the surface's relaxation afterwards, and no barrier to it was searched for.", "eV": {"r²SCAN+rVV10": 0.44, "HSE06-D3(BJ)": 0.41, "rev-vdW-DF2": 0.35, "RPBE": -0.42}, "agreement": "The slab's 3 methods with dispersion agree on the sign, and span 0.09 eV, or 20% of r²SCAN+rVV10's value. RPBE, without dispersion, has the opposite sign to r²SCAN+rVV10."}], "notes": ["Where two minima follow each other on the path, the saddle between them wasn't located. They can differ in conformation or in bonding.", "No rate is given, since the barrier or the vibrations that were calculated don't support one.", "HSE06-D3(BJ)'s values are less sure, since the program warned of saddle 1 and saddle 2 (gap may close)."], "states": {"about": "All of these are r²SCAN+rVV10's, unless a key names another method. An atom's number is its place in the cell, and a bonded neighbour is any atom within about 1.3 times the sum of the covalent radii, which at a saddle can be a mere contact. Energies count from the surface before the step, with any arriving gas far away. An imaginary wavenumber is from DFT's curvature along a direction that the optimiser's model gave, so its size is a lower limit. Stiff vibrations are the harmonic ones above 1300 cm⁻¹, of the atoms around the reacting bonds alone. Atoms' moments are Hirshfeld's. A slab's gap and edges are those of the whole thin slab at its k-points, surface states and underside included, so they aren't the material's own. Where a molecule has no bound empty level, its LUMO is a state of its box. The dipole is the whole cell's, and is positive where its positive end is on top.", "in_order": [{"state": "the surface before the step", "is": "a minimum", "lengths_Å": {"O161–H167": 1.0}, "stiff_vibrations_per_cm": [3002, 3734], "bonded_neighbours_Å": {"O161": "H167 1.00, Sn150 2.10, Sn147 2.11", "H167": "O161 1.00", "O174": "H175 0.97, Sn144 2.02"}, "bader_charges_e": {"O161": -1.27, "H167": 0.64, "O174": -1.24}, "gap_eV": {"r²SCAN+rVV10": 2.29, "HSE06-D3(BJ)": 3.39}, "band_edges_from_the_vacuum_eV": {"r²SCAN+rVV10": {"highest_filled": -7.49, "lowest_empty": -5.2}, "HSE06-D3(BJ)": {"highest_filled": -8.39, "lowest_empty": -5.0}}, "dipole_e_Å": -0.01}, {"state": "the arriving gas", "is": "a molecule of SnC₉H₂₅N₃", "lengths_Å": {"Sn181–C183": 2.17}, "stiff_vibrations_per_cm": [1326, 3023], "bonded_neighbours_Å": {"Sn181": "N193 2.03, N211 2.04, N202 2.04, C183 2.17", "C183": "H188 1.09, C184 1.53, C182 1.53, Sn181 2.17"}, "bader_charges_e": {"Sn181": 1.97, "C183": -0.3}, "homo_lumo_gap_eV": {"r²SCAN+rVV10": 3.98, "HSE06-D3(BJ)": 4.62}}, {"state": "the path's start", "is": "a minimum", "lengths_Å": {"H167–C183": 2.9, "Sn181–O174": 2.95, "O161–H167": 1.02, "Sn181–C183": 2.16}, "stiff_vibrations_per_cm": [1338, 2750, 3077, 3206], "bonded_neighbours_Å": {"O161": "H167 1.02, Sn147 2.10, Sn150 2.10", "H167": "O161 1.02", "O174": "H175 0.99, Sn144 2.02", "Sn181": "N193 2.06, N211 2.07, N202 2.08, C183 2.16", "C183": "H188 1.09, C182 1.52, C184 1.53, Sn181 2.16"}, "bader_charges_e": {"O161": -1.28, "H167": 0.64, "O174": -1.28, "Sn181": 1.96, "C183": -0.3, "sum over the atoms from the gas": 0.17}, "gap_eV": {"r²SCAN+rVV10": 0.06, "HSE06-D3(BJ)": 0.59}, "dipole_e_Å": 0.44}, {"state": "saddle 1", "is": "a saddle", "lengths_Å": {"H167–C183": 2.73, "Sn181–O174": 2.21, "O161–H167": 0.98, "Sn181–C183": 2.83}, "angles_deg": {"O161–H167–C183": 100, "Sn181–C183–H167": 74, "C183–Sn181–O174": 81}, "imaginary_wavenumber_per_cm": 50, "stiff_vibrations_per_cm": [1377, 3162, 3312, 3419], "bonded_neighbours_Å": {"O161": "H167 0.98, Sn147 2.10, Sn150 2.13", "H167": "O161 0.98", "O174": "H175 0.99, Sn181 2.21, Sn144 2.28", "Sn181": "N202 2.04, N211 2.04, N193 2.08, O174 2.21", "C183": "H188 1.08, C184 1.48, C182 1.49"}, "bader_charges_e": {"O161": -1.27, "H167": 0.61, "O174": -1.27, "Sn181": 2.04, "C183": -0.1}, "moments_muB": {"cell": 0.0, "C183": 0.49}, "gap_eV": {"r²SCAN+rVV10": 0.04, "HSE06-D3(BJ)": 0.17}, "dipole_e_Å": 1.19}, {"state": "intermediate 1", "is": "a minimum", "energy_eV": -0.29, "lengths_Å": {"H167–C183": 3.77, "Sn181–O174": 2.05, "O161–H167": 0.97, "Sn181–C183": 4.6}}, {"state": "intermediate 2", "is": "a minimum", "energy_eV": -0.39, "lengths_Å": {"H167–C183": 2.09, "Sn181–O174": 2.03, "O161–H167": 0.98, "Sn181–C183": 5.49}}, {"state": "saddle 2", "is": "a saddle", "energy_eV": -0.03, "lengths_Å": {"H167–C183": 1.38, "Sn181–O174": 2.04, "O161–H167": 1.19, "Sn181–C183": 5.41}, "angles_deg": {"O161–H167–C183": 174, "Sn181–C183–H167": 62, "C183–Sn181–O174": 60}, "imaginary_wavenumber_per_cm": 1874, "stiff_vibrations_per_cm": [1343, 1360, 3091, 3124], "bonded_neighbours_Å": {"O161": "H167 1.19, Sn150 2.07, Sn147 2.07", "H167": "O161 1.19, C183 1.38", "O174": "H175 1.00, Sn181 2.04, Sn144 2.18", "Sn181": "N202 2.01, N193 2.03, N211 2.03, O174 2.04", "C183": "H188 1.09, H167 1.38, C184 1.50, C182 1.50"}, "bader_charges_e": {"O161": -1.18, "H167": 0.42, "O174": -1.28, "Sn181": 2.2, "C183": -0.12}, "moments_muB": {"cell": 0.0, "C183": -0.31, "O161": -0.14}, "gap_eV": {"r²SCAN+rVV10": 0.12, "HSE06-D3(BJ)": 0.23}, "dipole_e_Å": 1.12}, {"state": "the path's end", "is": "a minimum", "energy_eV": -1.47, "lengths_Å": {"H167–C183": 1.09, "Sn181–O174": 2.04, "O161–H167": 2.96, "Sn181–C183": 5.59}, "stiff_vibrations_per_cm": [1320, 1363, 1365, 1472, 3037, 3070, 3160], "bonded_neighbours_Å": {"O161": "Sn147 1.99, Sn150 1.99", "H167": "C183 1.09", "O174": "H175 1.00, Sn181 2.04, Sn144 2.14", "Sn181": "N193 2.01, N202 2.01, N211 2.03, O174 2.04", "C183": "H188 1.09, H167 1.09, C184 1.52, C182 1.52"}, "bader_charges_e": {"O161": -1.24, "H167": -0.01, "O174": -1.28, "Sn181": 2.21, "C183": 0.09}, "gap_eV": {"r²SCAN+rVV10": 0.8, "HSE06-D3(BJ)": 1.67}, "dipole_e_Å": 0.64}, {"state": "the surface after the step", "is": "a minimum", "lengths_Å": {"Sn181–O174": 2.05}, "stiff_vibrations_per_cm": [1360, 3172], "bonded_neighbours_Å": {"O161": "Sn150 1.99, Sn147 1.99", "O174": "H175 1.00, Sn181 2.05, Sn144 2.14", "Sn181": "N193 2.00, N202 2.01, N211 2.03, O174 2.05"}, "bader_charges_e": {"O161": -1.24, "O174": -1.28, "Sn181": 2.21}, "gap_eV": {"r²SCAN+rVV10": 0.81, "HSE06-D3(BJ)": 1.68}, "band_edges_from_the_vacuum_eV": {"r²SCAN+rVV10": {"highest_filled": -5.0, "lowest_empty": -4.19}, "HSE06-D3(BJ)": {"highest_filled": -5.67, "lowest_empty": -3.99}}, "dipole_e_Å": 0.72}, {"state": "the leaving gas", "is": "a molecule of C₃H₈", "lengths_Å": {"H167–C183": 1.09}, "stiff_vibrations_per_cm": [1319, 1357, 1495, 3020, 3045], "bonded_neighbours_Å": {"H167": "C183 1.09", "C183": "H188 1.09, H167 1.09, C184 1.52, C182 1.52"}, "bader_charges_e": {"H167": -0.03, "C183": 0.09}, "homo_lumo_gap_eV": {"r²SCAN+rVV10": 7.92, "HSE06-D3(BJ)": 8.31}}]}, "structures": {"about": "Positions in Å of the reacting groups and the atoms that hold them, with the vacuum along +z. The slab is periodic in its plane, so two bonded atoms may be printed a cell apart. The minima and saddles are r²SCAN+rVV10's.", "the path's start": "Sn144 5.89 8.32 18.53; Sn147 2.67 10.13 18.43; Sn150 5.30 11.96 18.43; O161 4.08 10.90 19.78; H167 4.62 10.13 20.16; O174 5.59 8.85 20.46; H175 5.08 8.23 21.04; Sn181 6.13 9.34 23.32; C182 3.80 11.36 22.89; C183 5.32 11.26 22.75; C184 6.05 12.41 23.44; H185 3.49 11.34 23.94; H186 3.46 12.31 22.47; H187 3.28 10.56 22.37; H188 5.57 11.29 21.69; H189 5.94 12.38 24.52; H190 5.64 13.36 23.08; H191 7.12 12.41 23.20; C192 6.94 8.08 25.93; N193 6.35 9.28 25.37; C194 5.34 9.84 26.24; H195 7.45 8.30 26.88; H196 6.19 7.29 26.14; H197 7.68 7.66 25.25; H198 5.79 10.15 27.19; H199 4.90 10.73 25.79; H200 4.53 9.14 26.47; C201 3.75 7.66 23.65; N202 4.94 7.70 22.81; C203 5.50 6.36 22.67; H204 3.95 7.26 24.65; H205 2.99 7.02 23.17; H206 3.31 8.66 23.77; H207 6.33 6.36 21.96; H208 4.73 5.70 22.27; H209 5.85 5.94 23.62; C210 8.60 7.91 22.22; N211 8.08 9.21 22.65; C212 9.04 9.88 23.52; H213 8.68 7.18 23.04; H214 9.60 8.05 21.80; H215 7.97 7.49 21.44; H216 8.67 10.85 23.83; H217 9.28 9.30 24.43; H218 9.98 10.03 22.97", "saddle 1": "Sn144 5.91 8.29 18.52; Sn147 2.65 10.14 18.41; Sn150 5.30 11.97 18.44; O161 4.02 10.93 19.79; H167 4.49 10.17 20.21; O174 5.39 8.57 20.72; H175 4.62 7.95 20.76; Sn181 5.81 8.67 22.89; C182 4.21 12.01 22.51; C183 5.58 11.45 22.37; C184 6.68 12.16 23.07; H185 4.03 12.37 23.53; H186 4.13 12.88 21.84; H187 3.41 11.33 22.20; H188 5.84 11.00 21.42; H189 6.53 12.17 24.15; H190 6.67 13.20 22.73; H191 7.66 11.75 22.84; C192 5.88 8.70 25.86; N193 5.30 9.44 24.75; C194 3.95 9.88 25.07; H195 6.00 9.38 26.72; H196 5.27 7.85 26.19; H197 6.87 8.32 25.60; H198 3.99 10.68 25.83; H199 3.44 10.27 24.20; H200 3.33 9.08 25.49; C201 4.11 6.40 23.93; N202 5.31 6.72 23.19; C203 5.63 5.67 22.24; H204 4.27 5.50 24.54; H205 3.25 6.19 23.27; H206 3.83 7.21 24.60; H207 6.50 5.93 21.63; H208 4.80 5.45 21.56; H209 5.87 4.74 22.78; C210 8.54 7.78 22.13; N211 7.83 8.92 22.70; C212 8.56 9.46 23.84; H213 8.64 6.94 22.84; H214 9.55 8.09 21.84; H215 8.04 7.42 21.24; H216 7.96 10.17 24.40; H217 8.89 8.67 24.54; H218 9.47 9.97 23.49", "saddle 2": "Sn144 5.91 8.27 18.50; Sn147 2.69 10.15 18.48; Sn150 5.28 11.95 18.49; O161 4.04 10.97 19.82; H167 3.80 11.53 20.85; O174 5.53 8.15 20.64; H175 4.62 7.73 20.65; Sn181 6.32 7.61 22.44; C182 2.24 11.95 22.49; C183 3.61 12.28 21.99; C184 4.78 11.99 22.89; H185 2.23 11.02 23.07; H186 1.87 12.75 23.15; H187 1.51 11.83 21.69; H188 3.67 13.24 21.49; H189 4.82 10.94 23.19; H190 4.70 12.59 23.82; H191 5.72 12.26 22.42; C192 5.07 8.04 25.06; N193 4.94 8.44 23.67; C194 3.56 8.60 23.28; H195 4.62 8.81 25.71; H196 4.57 7.09 25.29; H197 6.12 7.94 25.35; H198 3.07 9.31 23.96; H199 3.48 9.01 22.27; H200 2.97 7.66 23.32; C201 5.02 5.04 23.04; N202 6.33 5.67 22.98; C203 7.39 4.70 22.78; H204 4.99 4.32 23.87; H205 4.77 4.50 22.12; H206 4.24 5.78 23.23; H207 8.35 5.18 22.63; H208 7.19 4.04 21.92; H209 7.46 4.05 23.67; C210 9.29 7.94 22.57; N211 8.03 8.68 22.56; C212 8.03 9.74 23.58; H213 9.52 7.50 23.55; H214 10.11 8.62 22.30; H215 9.27 7.16 21.81; H216 7.07 10.25 23.61; H217 8.26 9.35 24.59; H218 8.80 10.47 23.32", "the path's end": "Sn144 5.91 8.28 18.49; Sn147 2.72 10.17 18.51; Sn150 5.25 11.92 18.53; O161 4.02 10.98 19.77; H167 3.43 12.49 22.26; O174 5.51 8.18 20.59; H175 4.61 7.76 20.60; Sn181 6.14 7.84 22.51; C182 4.02 14.31 23.26; C183 4.31 13.13 22.34; C184 5.50 12.30 22.81; H185 3.83 13.97 24.28; H186 4.87 15.00 23.29; H187 3.14 14.86 22.92; H188 4.51 13.48 21.32; H189 5.33 11.90 23.81; H190 6.41 12.90 22.84; H191 5.68 11.46 22.14; C192 4.38 8.39 24.85; N193 4.71 8.83 23.51; C194 3.59 9.46 22.83; H195 4.13 9.26 25.47; H196 3.51 7.71 24.88; H197 5.22 7.87 25.32; H198 3.25 10.32 23.42; H199 3.88 9.83 21.84; H200 2.73 8.78 22.71; C201 4.77 5.29 23.06; N202 6.08 5.92 23.08; C203 7.15 4.95 22.93; H204 4.68 4.58 23.90; H205 4.58 4.74 22.13; H206 3.98 6.04 23.19; H207 8.12 5.44 22.86; H208 7.02 4.33 22.03; H209 7.16 4.28 23.79; C210 9.13 8.02 22.41; N211 7.92 8.82 22.58; C212 8.06 9.80 23.66; H213 9.43 7.52 23.34; H214 9.95 8.67 22.09; H215 8.99 7.28 21.63; H216 7.13 10.34 23.81; H217 8.37 9.33 24.60; H218 8.84 10.52 23.37"}, "notes_on_the_results": {"doubts": ["Another proposed path, which might be lower, came to nothing in DFT. It reacted in another way first.", "One of the potential's lowest adsorbed complexes reacted as DFT relaxed it, by this step or another, so there may be a way with no barrier, or a deeper well before the saddle."]}, "run_times": ["search for the step's paths with the learned potential PET-MAD and D3(BJ), 2 runs (218 atoms): 16,464 to 22,172 s each on 16 vCPUs (AMD EPYC, Intel Xeon).", "first guesses at the step's saddles with the learned potential PET-MAD and D3(BJ), 2 runs (218 atoms): 1,368 to 1,421 s each on 16 vCPUs (AMD EPYC).", "searches for saddles and their ends with a learned potential, and not DFT, 6 runs (218 atoms): 60 to 560 s each on one shared H100.", "turning groups about their bonds, with no energies, 2 runs: 4 s each on 4 vCPUs (AMD EPYC, Intel Xeon).", "relaxations with a learned potential, and not DFT, 3 runs (207 to 218 atoms): 54 to 80 s each on one shared H100.", "checks of the proposed structures with the learned potential PET-MAD and D3(BJ), 3 runs (218 atoms): 97 to 414 s each on 8 vCPUs (AMD EPYC, Intel Xeon).", "r²SCAN+rVV10 relaxation in our DFT code, with the learned potential PET-MAD choosing the steps, 14 runs (180 to 218 atoms): 66 to 773 s each on 16 vCPUs (AMD EPYC, Intel Xeon).", "r²SCAN+rVV10 single point in our DFT code, with a search for lower electronic states, 22 runs (180 to 218 atoms): 101 to 734 s each on 16 vCPUs (AMD EPYC, AMD EPYC 9755, Intel Xeon, Intel Xeon 6975P-C, Intel Xeon Platinum 8124M).", "r²SCAN+rVV10 relaxation of a molecule in our DFT code, with the learned potential PET-MAD choosing the steps (38 atoms): 47 s on 16 vCPUs (AMD EPYC).", "r²SCAN+rVV10 single point of a molecule in our DFT code, with a search for lower electronic states (38 atoms): 33 s on 16 vCPUs (AMD EPYC).", "r²SCAN+rVV10 search for saddles and their ends in our DFT code, with the learned potential PET-MAD choosing the steps, 5 runs (218 atoms): 4,505 to 14,335 s each on 16 vCPUs (AMD EPYC, Intel Xeon).", "search for the lowest product with the learned potential PET-MAD and D3(BJ) (218 atoms): 1,152 s on 16 vCPUs (Intel Xeon).", "r²SCAN+rVV10 relaxation of a molecule in our DFT code, with the learned potential PET-MAD choosing the steps, 3 runs (11 atoms): 29 to 47 s each on 8 vCPUs (AMD EPYC, Intel Xeon).", "r²SCAN+rVV10 single point of a molecule in our DFT code, with a search for lower electronic states, 3 runs (11 atoms): 21 to 41 s each on 8 vCPUs (AMD EPYC, Intel Xeon).", "rev-vdW-DF2 single point in our DFT code, with a search for lower electronic states, 4 runs (180 to 218 atoms): 101 to 528 s each on 16 vCPUs (AMD EPYC, AMD EPYC 9755, Intel Xeon).", "RPBE single point in our DFT code, with a search for lower electronic states, 4 runs (180 to 218 atoms): 91 to 139 s each on 16 vCPUs (AMD EPYC, AMD EPYC 9755, Intel Xeon).", "HSE06-D3(BJ) single point in our DFT code, with a search for lower electronic states, 3 runs (207 to 218 atoms): 21 to 25 s each on one H100.", "rev-vdW-DF2 single point of a molecule in our DFT code, with a search for lower electronic states (38 atoms): 78 s on 16 vCPUs (Intel Xeon).", "RPBE single point of a molecule in our DFT code, with a search for lower electronic states (38 atoms): 47 s on 16 vCPUs (Intel Xeon).", "HSE06-D3(BJ) single point of a molecule in our DFT code, with a search for lower electronic states (38 atoms): 170 s on 16 vCPUs (Intel Xeon).", "rev-vdW-DF2 single point of a molecule in our DFT code, with a search for lower electronic states, 2 runs (11 atoms): 29 to 38 s each on 8 vCPUs (AMD EPYC 9755, Intel Xeon).", "RPBE single point of a molecule in our DFT code, with a search for lower electronic states, 2 runs (11 atoms): 9 to 18 s each on 8 vCPUs (AMD EPYC 9755, Intel Xeon).", "HSE06-D3(BJ) single point of a molecule in our DFT code, with a search for lower electronic states, 2 runs (11 atoms): 32 to 41 s each on 8 vCPUs (AMD EPYC 9755, Intel Xeon).", "HSE06-D3(BJ) single point in our DFT code, with a search for lower electronic states (180 atoms): 17 s on one H200.", "r²SCAN+rVV10 force constants by finite differences in our DFT code, 9 runs (38 to 218 atoms): 299 to 11,446 s each on 16 vCPUs (AMD EPYC, AMD EPYC 9755, Intel Xeon, Intel Xeon 6975P-C).", "r²SCAN+rVV10 force constants by finite differences in our DFT code, 2 runs (11 atoms): 75 to 155 s each on 8 vCPUs (AMD EPYC, AMD EPYC 9755).", "rev-vdW-DF2 single points on 5 structures in our DFT code, with a search for lower electronic states (218 atoms): 630 s on 16 vCPUs (AMD EPYC).", "RPBE single points on 5 structures in our DFT code, with a search for lower electronic states (218 atoms): 1,010 s on 16 vCPUs (Intel Xeon).", "HSE06-D3(BJ) single points on 5 structures in our DFT code, with a search for lower electronic states (218 atoms): 128 s on one H100."]}